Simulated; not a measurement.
{"formula": "WNi2Rh", "space_group": "I-4m2", "property": "relaxed structure and formation energy", "method": {"name": "r²SCAN", "program": "dft", "known_error": "On alloys and other crystals with few anions or none in our tests, it missed measured formation enthalpies by 0.05 eV per atom and volumes by 1.5% on average. Its competing phases and elements may have used any of our builds. Put on one zero, their energies agreed within 0.13 meV per atom in nine of ten, but about one magnetic run in fifty ended in another state."}, "notes": ["A learned potential took the relaxation's first steps, and DFT finished it. No distortion of lower symmetry was looked for, except any that an order of spins or orbitals brings, so the crystal may be unstable against one.", "The values with spin–orbit coupling rest on a further run, with no atom moved. All the others leave it out.", "The hull is built from a list of measured and predicted phases of these elements, in the same method. Most of those were relaxed by a learned potential and then loosely by DFT, which in a few left the potential's cell as it was.", "In our tests the cohesive energies of 22 transition metals missed by 0.4 eV per atom on average, and a compound carries its elements' errors in proportion.", "The states at the Fermi level are averaged over about 0.1 eV.", "A label such as Ni1 counts that element's sites, in the structure's order.", "The formation energy is relative to bcc W, ferromagnetic fcc Ni and fcc Rh."], "values": {"formation_energy_eV_per_atom": -0.13, "energy_above_hull_meV_per_atom": 19, "cohesive_energy_eV_per_atom": 5.81, "band_gap_eV": 0.0, "states_at_fermi_level_per_eV_per_atom": 0.63, "unenhanced_sommerfeld_coefficient_mJ_per_K2_per_mol_of_atoms": 1.48, "density_g_per_cm3": 13.42, "volume_Å3_per_atom": 12.5, "magnetic_order": "none", "formation_energy_with_spin_orbit_eV_per_atom": -0.126, "band_gap_with_spin_orbit_eV": 0.0, "states_at_fermi_level_with_spin_orbit_per_eV_per_atom": 0.61, "dimensions_of_bonding": 3, "is_polar": false, "nearest_neighbours_Å": {"Ni–Rh": 2.59, "W–Ni": 2.59}, "neighbours": {"W": "8 Ni (4 at 2.59 and 4 at 2.61 Å) and 4 Rh at 2.61 Å [cuboctahedron]", "Ni1": "4 W at 2.59 Å, 4 Ni at 2.61 Å and 4 Rh at 2.61 Å [cuboctahedron]", "Ni2": "4 Rh at 2.59 Å, 4 W at 2.61 Å and 4 Ni at 2.61 Å [cuboctahedron]", "Rh": "8 Ni (4 at 2.59 and 4 at 2.61 Å) and 4 W at 2.61 Å [cuboctahedron]"}, "shortest_distances_of_other_pairs_Å": {"W–W": 3.66, "Rh–Rh": 3.66}, "lowest_mixture_of_other_formulas": [{"formula": "WNi3", "space_group": "Pmmn", "share_of_atoms": 0.5, "formation_energy_eV_per_atom": -0.068, "structure_is_by_analogy": true}, {"formula": "WNiRh2", "space_group": "Pmmn", "share_of_atoms": 0.5, "formation_energy_eV_per_atom": -0.228, "structure_is_from": "Alexandria"}], "energy_above_that_mixture_meV_per_atom": 18}, "structure": {"cell": {"a": 3.657, "c": 7.476}, "sites": [["W", "2a", 0, 0, 0], ["Ni", "2b", 0, 0, 0.5], ["Ni", "2c", 0, 0.5, 0.25], ["Rh", "2d", 0, 0.5, 0.75]], "relaxed_in": "r²SCAN", "before_relaxation": {"source": "a calculated one from the Alexandria database", "space_group": "I-4m2", "cell": {"a": 3.7, "c": 7.546}, "sites": [["W", "2a", 0, 0, 0], ["Ni", "2b", 0, 0, 0.5], ["Ni", "2c", 0, 0.5, 0.25], ["Rh", "2d", 0, 0.5, 0.75]]}}, "notes_on_the_results": {"notes": ["The crystal lies 19 meV per atom above another structure of this formula, one built by analogy with a form of WNi₂Ir, in space group Pnma. That structure has a formation energy of −0.149 eV per atom and 12.5 Å³ per atom, and is listed with 16 atoms in its primitive cell. On its own mesh of k-points, that structure's gap is zero in r²SCAN.", "No lower state came from starting with parallel or opposed spins."]}, "run_times": {"relaxation_and_ground_state": ["The learned potential PET-OMat, first guess at the structure, which DFT may not use (4 atoms): 7 s on 4 vCPUs (AMD EPYC).", "r²SCAN single point, 10 runs: from 6 s (4 atoms, 600 k-points, light settings) to 28 s (8 atoms, 300 k-points, spin-polarised, light settings) on 4 vCPUs (AMD EPYC), summing to 2.5 min.", "r²SCAN relaxation (4 atoms, 800 k-points, 5 steps): 12 s on 4 vCPUs (AMD EPYC).", "r²SCAN relaxation (4 atoms, 4,500 k-points, 4 steps): 12 s on 16 vCPUs (AMD EPYC).", "r²SCAN single point with band energies (4 atoms, 864 k-points, bands at 336 k-points): 18 s on 4 vCPUs (AMD EPYC).", "r²SCAN single point with density of states (4 atoms, 3,456 k-points): 22 s on 4 vCPUs (AMD EPYC).", "r²SCAN+SOC single point with density of states (4 atoms, 3,456 k-points): 20 s on 16 vCPUs (AMD EPYC).", "Together these used 23 vCPU-minutes."]}}